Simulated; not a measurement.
{"formula": "BeFeF5", "space_group": "Pnma", "property": "Bader charges", "method": {"name": "r²SCAN+U (U = 2.5 eV on Fe), with Bader's analysis of the density", "program": "our DFT code", "known_error": "In our tests on over 100 crystals, our DFT code's and VASP's mean charges of an element differed by 0.01 e in the median, and by about 0.3 e at most, in perchlorates, where our DFT code's match a calculation with all the electrons."}, "notes": ["Sites are numbered by element in the order of the structure's list, and are given only where an element's atoms differ by 0.05 e or more.", "A Bader charge is not an oxidation state: in a salt it's usually smaller, and in an alloy it also counts how the atoms share the space.", "Our own script averages the atoms' charges, and gives any maximum of the density on a bond between two like atoms of a non-metal or metalloid to those atoms.", "The remaining notes are on the crystal's structure and ground state.", "In our tests on five chlorides and bromides, the gap in r²SCAN with a U was up to 1.5 eV too narrow. We have tested no fluoride, whose gap may be several eV too narrow.", "r²SCAN+U can choose the wrong magnetic order, or give one to a crystal that really has none."], "structure": {"cell": {"a": 11.24, "b": 5.317, "c": 6.645}, "sites": [["Be", "4c", 0.1559, 0.25, 0.4751], ["Fe", "4c", 0.4358, 0.25, 0.6779], ["F", "4a", 0, 0, 0], ["F", "4c", 0.084, 0.25, 0.6737], ["F", "4c", 0.2903, 0.25, 0.5241], ["F", "8d", 0.1258, 0.0102, 0.3526]], "relaxed_in": "r²SCAN+U (U = 2.5 eV on Fe)", "starting_structure": "a calculated one from the Alexandria database"}, "values": {"mean_charges_e": {"Be": 1.79, "Fe": 2.21, "F": -0.8}, "charges_of_unlike_sites_e": {"F1": -0.73, "F2": -0.82, "F3": -0.82, "F4": -0.82}, "mean_basin_volumes_Å3": {"Be": 1.3, "Fe": 7.1, "F": 15.6}}, "ground_state": {"method": "r²SCAN+U", "program": "our DFT code", "energy_above_hull_meV_per_atom": 27, "magnetic_order": "antiferromagnetic"}, "notes_on_the_results": {"notes": ["The basins leave out 13% of the cell, where the density is under 0.001 electrons per bohr³."]}, "run_times": {"this_property": ["Our DFT code, r²SCAN+U single point with Bader charges (28 atoms, 108 k-points, spin-polarised): 95 s on 16 vCPUs (Intel Xeon)."]}}